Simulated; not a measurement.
{"reaction": "[GaBr3]2 → 2 GaBr3", "what": "Splitting the dimer of gallium tribromide, in the gas", "about": "Each species is calculated as one uncharged molecule in vacuum, in its lowest form found, whatever its form in a real solid, liquid or vapour. Molecules are chosen to fill series, and some have never been made.", "series": ["Splitting the dimer of MBr3, in the gas", "Splitting the dimer of GaZ3, in the gas"], "method": {"program": "The DFT code, in Gaussian basis sets, with all electrons and scalar relativity (X2C).", "structures": "Shapes, conformers and spins were searched with the learned potential OrbMol-v2. The lowest few of each spin were then relaxed in PBE0-D3(BJ), which also gave the harmonic vibrations. That used x2c-TZVPPall on C and H, and the energies' basis on other atoms.", "energies": "Single points on those structures, each with a search for lower electronic states, in x2c-TZVPPall (quadruple zeta from K on) with added diffuse functions, and with no counterpoise correction. Open shells are unrestricted, and so is a singlet where that lowers it. Each species has the spin that is lowest in ωB97M-V, which is the main method. ωB97M(2) is a double hybrid.", "CCSD(T)": "On restricted Hartree–Fock orbitals, in x2c-TZVPPall, plus MP2's change on going to x2c-QZVPPall with added diffuse functions. Hf to Hg instead have cc-pwCVTZ-PP and cc-pwCVQZ-PP, with core potentials. The valence is correlated, with any shells just under it, and the rest is frozen. It isn't extrapolated to a complete basis.", "thermal_terms": "An ideal gas at 1 bar, of rigid rotors with PBE0-D3(BJ)'s unscaled harmonic vibrations. The entropy of modes under about 100 cm⁻¹ is damped by Grimme's formula. Only one conformer counts, so entropies and free energies of floppy molecules are rough. All the methods share these terms, and the spin–orbit shift.", "charges_and_bond_orders": "Intrinsic charges and spin populations come from the DFT code's own form of intrinsic atomic orbitals, and bond orders are Wiberg–Mayer indices in similar orbitals.", "spin_orbit_coupling": "Only degenerate radicals' first-order lowering is counted, from their PBE0 orbitals, or for a free atom from the DFT code's built-in PBE atom."}, "check_against_measurements": "On 20 measured enthalpies of splitting dimers (halides of Li, Na, K, Al, Ga, In, Sn and Fe, and Al2Me6), ωB97M-V is off by a mean of 5 kJ/mol (3.1%), and passes the marks that were set beforehand. Its changes between like molecules are 14% off, and 28 of the 28 clear ones have the right sign. The other methods' mean errors are PBE0-D3(BJ) 3.7%, r²SCAN-D4 3.7%, ωB97M(2) 2.9%, CCSD(T) 1.5% on 12. CCSD(T)'s leaves out 2 cases with a free Cu atom or opposed spins, withheld by a rule made after this check showed that such values can be far off.", "check_of_the_search": "Of 139 random reactions that were searched again, with 2.5 times the effort and other random starts, 0 of 263 species and 2 of 32 saddles came out over 4 kJ/mol lower. The largest fall in a barrier was 41 kJ/mol (13%). The reaction enthalpies moved by a mean of 0.1 kJ/mol (0.04%). That leaves out 1 whose repeat hadn't ended.", "products_less_reactants": {"enthalpy_at_298_K_kJ_per_mol": {"ωB97M-V": 81.8, "PBE0-D3(BJ)": 87.4, "r²SCAN-D4": 83.6, "ωB97M(2)": 84.2, "CCSD(T)": 85.5}, "agreement": "The 5 values agree on its sign. They span 6 kJ/mol, or 7% of ωB97M-V's.", "its_parts_kJ_per_mol": {"ωB97M-V electronic energy": 86.6, "spin–orbit shift": 0.0, "PBE0-D3(BJ) zero-point energy": -1.8, "heating to 298 K": -3.0}, "PBE0-D3(BJ)_entropy_at_298_K_J_per_mol_K": 173, "ωB97M-V_Gibbs_energy_at_1_bar_kJ_per_mol": {"298 K": 30, "500 K": -8, "700 K": -47}, "D3(BJ)_dispersion's_part_of_PBE0's_value_kJ_per_mol": 23.2}, "ceilings_on_the_rate": {"method": "A rough ceiling, as no path was searched: the equilibrium constant, times the rate at which the two products would rejoin if every collision of hard spheres 5 Å across did so, and at most kT/h. A barrier to rejoining, a change of spin or the need to line up makes the real rate lower, perhaps by powers of ten. It's the forward rate alone, in the high-pressure limit, so a small molecule at a reactor's pressure can be far slower, and a surface far faster. The rates aren't checked against measurements, and an error of 10 kJ/mol changes one 8-fold at 300 °C. The methods share their entropies, whose error can be tenfold too, and isn't in the spread.", "200 °C": {"log10_of_the_rate_per_s": {"ωB97M-V": 9.5, "PBE0-D3(BJ)": 8.9, "r²SCAN-D4": 9.3, "ωB97M(2)": 9.3, "CCSD(T)": 9.1}, "spread_across_methods_in_powers_of_ten": 0.6, "in_ωB97M-V": {"set_by": "the products' parting", "ΔH_kJ_per_mol": 79, "log10_of_the_prefactor_of_exp(−ΔH/RT)_per_s": 18.2}}, "300 °C": {"log10_of_the_rate_per_s": {"ωB97M-V": 11.2, "PBE0-D3(BJ)": 10.7, "r²SCAN-D4": 11.0, "ωB97M(2)": 11.0, "CCSD(T)": 10.8}, "spread_across_methods_in_powers_of_ten": 0.5, "in_ωB97M-V": {"set_by": "the products' parting", "ΔH_kJ_per_mol": 77, "log10_of_the_prefactor_of_exp(−ΔH/RT)_per_s": 18.2}}, "400 °C": {"log10_of_the_rate_per_s": {"ωB97M-V": 12.3, "PBE0-D3(BJ)": 11.9, "r²SCAN-D4": 12.2, "ωB97M(2)": 12.1, "CCSD(T)": 12.0}, "spread_across_methods_in_powers_of_ten": 0.4, "in_ωB97M-V": {"set_by": "the products' parting", "ΔH_kJ_per_mol": 76, "log10_of_the_prefactor_of_exp(−ΔH/RT)_per_s": 18.2}}}, "species": [{"species": "[GaBr3]2", "name": "gallium tribromide dimer", "formula": "Br6Ga2", "spin": "singlet", "starts_relaxed": {"by the learned potential": 40, "by DFT, until clearly higher": 4}, "in_PBE0-D3(BJ)": {"bonds_to_the_centre": [{"ligand": "Br", "count": 2, "binds": "bridging", "distances_Å": {"Ga–Br": [2.466, 2.466]}, "sum_of_those_bonds'_orders": 1.19, "ligand's_intrinsic_charge_e": -0.1}, {"ligand": "Br", "count": 4, "distances_Å": {"Ga–Br": 2.26}, "bond_order": 1.02, "relaxed_force_constant_N_per_m": 214, "ligand's_intrinsic_charge_e": -0.21}], "angles_degrees": {"Br–Ga–Br": [93, 109, 123]}, "distance_between_the_centres_Å": 3.389, "bond_order_between_the_centres": 0.04, "centre's_charge_e": {"intrinsic": 0.52, "Bader": 1.43}, "dipole_moment_D": 0.12, "highest_filled_level_eV": -8.67, "orbital_gap_eV": 6.05, "zero_point_energy_kJ_per_mol": 16.2, "entropy_at_298_K_J_per_mol_K": 537, "strongest_harmonic_infrared_bands_[cm⁻¹,km/mol]": [[185, 42], [236, 37], [269, 121], [351, 101]], "atoms_Å": "Ga 0.000 0.000 0.000; Br -2.241 -0.994 -0.265; Br 1.199 -1.240 1.460; Br -0.198 2.244 0.182; Ga -1.623 -1.421 -2.613; Br 0.671 -0.573 -2.301; Br -2.765 -0.005 -3.953; Br -1.552 -3.651 -2.975"}}, {"species": "GaBr3", "name": "gallium tribromide", "formula": "Br3Ga", "spin": "singlet", "starts_relaxed": {"by the learned potential": 16, "by DFT, until clearly higher": 3}, "in_PBE0-D3(BJ)": {"bonds_to_the_centre": [{"ligand": "Br", "count": 3, "distances_Å": {"Ga–Br": 2.251}, "bond_order": 1.05, "relaxed_force_constant_N_per_m": 221, "ligand's_intrinsic_charge_e": -0.2}], "angles_degrees": {"Br–Ga–Br": [120]}, "centre's_charge_e": {"intrinsic": 0.61, "Bader": 1.4}, "dipole_moment_D": 0.0, "highest_filled_level_eV": -8.67, "orbital_gap_eV": 6.29, "zero_point_energy_kJ_per_mol": 7.2, "entropy_at_298_K_J_per_mol_K": 355, "strongest_harmonic_infrared_bands_[cm⁻¹,km/mol]": [[111, 4], [349, 129]], "atoms_Å": "Ga 0.000 0.000 0.000; Br 0.598 -1.378 -1.676; Br -0.030 2.226 -0.329; Br -0.569 -0.849 2.005"}}], "notes_on_the_results": {"remarks": ["The dimer is bridged by 2 Br."]}, "run_times": ["search over shapes, conformers and spins, with the learned potential OrbMol-v2, 2 runs (4 to 8 atoms): 18 to 44 s each on 4 vCPUs (AMD EPYC, Intel Xeon).", "PBE0-D3(BJ) relaxations and vibrations, in the DFT code (8 atoms): 1,456 s on 8 vCPUs (AMD EPYC).", "single points in four functionals, with PBE0's charges and bond orders, in the DFT code (8 atoms): 257 s on 8 vCPUs (AMD EPYC).", "PBE0-D3(BJ) relaxations and vibrations, in the DFT code (4 atoms): 244 s on 4 vCPUs (AMD EPYC).", "single points in four functionals, with PBE0's charges and bond orders, in the DFT code (4 atoms): 42 s on 4 vCPUs (AMD EPYC).", "CCSD(T) in a triple-zeta basis, and MP2 in a quadruple-zeta one, in the DFT code (8 atoms): 26 s on one H200.", "CCSD(T) in a triple-zeta basis, and MP2 in a quadruple-zeta one, in the DFT code (4 atoms): 26 s on 16 vCPUs (AMD EPYC)."]}